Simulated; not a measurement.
{"formula": "LaAgSb2", "space_group": "P4/nmm", "property": "the elastic constants, and the bulk, shear and Young's moduli, in HSE06+D3", "method": {"name": "small strains in HSE06, starting from the crystal as relaxed in HSE06+D3", "program": "dft", "run_in": "HSE06+D3", "as_run": ["The DFT code strained the relaxed crystal in HSE06+D3. Its stresses are corrected for a coarse k-mesh by runs of r²SCAN+rVV10. r²SCAN+rVV10 has next to no gap there, so a second coarse mesh checks that correction."], "in_general": "The crystal is relaxed in HSE06, with D3 dispersion if its ground state is in HSE06+D3 or has layers, chains or molecules, and strained slightly along each independent direction, in its magnetic order. Each cell's atoms are relaxed on a coarse k-mesh, and r²SCAN's change of stress on a fine one corrects for that, except in magnetic, correlated or nearly gapless insulators. The moduli are Hill's means at 0 K. The DFT code relaxes the crystal and each strained cell's atoms, and gives the stresses. Our own scripts combine them and fit the constants.", "caveats": ["Those differ slightly, which adds to the error of any difference between the runs, and can by itself fail a check."]}, "notes": ["The DFT code strained the relaxed crystal in HSE06+D3. Its stresses are corrected for a coarse k-mesh by runs of r²SCAN+rVV10. r²SCAN+rVV10 has next to no gap there, so a second coarse mesh checks that correction."], "values": {"bulk_modulus_in_HSE06+D3_in_GPa": 78, "shear_modulus_in_HSE06+D3_in_GPa": 46, "Young's_modulus_in_HSE06+D3_in_GPa": 116}, "structure": {"origin_choice": 2, "cell": {"a": 4.313, "c": 10.67}, "sites": [["La", "2c", 0.25, 0.25, 0.2602], ["Ag", "2a", 0.75, 0.25, 0], ["Sb", "2b", 0.75, 0.25, 0.5], ["Sb", "2c", 0.25, 0.25, 0.8277]], "relaxed_in": "HSE06+D3", "starting_structure": "a calculated one from the Materials Project"}, "notes_on_the_results": {"notes": ["Elastic constants in GPa (atoms relaxed under strains of about 2%, x along a and y in the plane of a and b): C₁₁ = 144, C₁₂ = 66.1, C₁₃ = 49.7, C₃₃ = 99.3, C₄₄ = 47.3, C₆₆ = 72.3.", "A polycrystal, by Hill's mean: bulk modulus 77.9 GPa, shear modulus 46.5 GPa, Young's modulus 116 GPa, Poisson's ratio 0.25.", "With 147 k-points on the coarse mesh in place of 64, the bulk and shear moduli are 77.8 and 45.3 GPa, and single strains' stiffnesses move by up to 7%.", "Held at HSE06+D3's lattice and not its own, and with its atoms relaxed, r²SCAN+rVV10 gives a bulk modulus of 89.5 GPa and a shear modulus of 42.2 GPa."], "on_the_method": {"caveats": ["With 147 k-points on the coarse mesh in place of 64, the bulk and shear moduli are 77.8 and 45.3 GPa, and single strains' stiffnesses move by up to 7%."]}}, "run_times": {"this_calculation": ["r²SCAN+rVV10 relaxation in a fixed cell for the elastic constants, 5 runs (8 atoms, 1,792 k-points): from 27 s (3 steps) to 4.2 min (6 steps) on 16 vCPUs (AMD EPYC), summing to 9.8 min.", "HSE06+D3 relaxation in a fixed cell for the elastic constants, 4 runs (8 atoms, 64 k-points): from 1.9 min (3 steps) to 8.7 min (5 steps) on 16 vCPUs, summing to 17 min.", "r²SCAN+rVV10 single point for the elastic constants, 8 runs (8 atoms): from 8 s (64 k-points) to 10 s (147 k-points) on 4 vCPUs (AMD EPYC), summing to 70 s.", "r²SCAN+rVV10 single point for the elastic constants, 4 runs (8 atoms, 1,792 k-points): 15 to 63 s each on 16 vCPUs, summing to 2.0 min.", "HSE06+D3 single point for the elastic constants, 4 runs (8 atoms, 147 k-points): 2.4 to 4.1 min each on 16 vCPUs, summing to 13 min.", "Together these used 11 vCPU-hours."]}}